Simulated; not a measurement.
{"formula": "La6SbAs3P2", "space_group": "C2/m", "property": "Bader charges", "method": {"name": "r²SCAN+rVV10, with Bader's analysis of the density", "program": "our DFT code", "known_error": "In our tests on over 100 crystals, our DFT code's and VASP's mean charges of an element differed by 0.01 e in the median, and by about 0.3 e at most, in perchlorates, where our DFT code's match a calculation with all the electrons."}, "notes": ["Sites are numbered by element in the order of the structure's list, and are given only where an element's atoms differ by 0.05 e or more.", "A Bader charge is not an oxidation state: in a salt it's usually smaller, and in an alloy it also counts how the atoms share the space.", "Our own script averages the atoms' charges, and gives any maximum of the density on a bond between two like atoms of a non-metal or metalloid to those atoms.", "Electrons between the atoms, as in an electride, count as an atom's unless the density has a maximum there.", "The values leave out spin–orbit coupling."], "caution": "The crystal's structure or ground state is in some doubt; see the notes after the results.", "structure": {"cell": {"a": 19.084, "b": 4.376, "c": 8.775, "beta": 103.19}, "sites": [["La", "4i", 0.1687, 0, 0.5803], ["La", "4i", 0.1714, 0, 0.0903], ["La", "4i", 0.4979, 0, 0.7378], ["Sb", "2a", 0, 0, 0], ["As", "2c", 0, 0, 0.5], ["As", "4i", 0.3344, 0, 0.1684], ["P", "4i", 0.332, 0, 0.6643]], "relaxed_in": "r²SCAN+rVV10", "starting_structure": "a calculated one from the Alexandria database"}, "values": {"mean_charges_e": {"La": 1.67, "Sb": -1.54, "As": -1.67, "P": -1.74}, "charges_of_unlike_sites_e": {"La1": 1.71, "La2": 1.68, "La3": 1.64}, "mean_basin_volumes_Å3": {"La": 23.1, "Sb": 41.1, "As": 36.0, "P": 34.6}}, "ground_state": {"method": "r²SCAN+rVV10", "program": "our DFT code", "energy_above_hull_meV_per_atom": 25, "magnetic_order": "none"}, "notes_on_the_results": {"notes": ["The remaining notes are on the crystal's structure and ground state.", "The ground state's bands, in r²SCAN+rVV10, touch or overlap only slightly, and that functional can close a real gap."]}, "run_times": {"this_property": ["Our DFT code, r²SCAN+rVV10 single point with Bader charges (12 atoms, 288 k-points): 24 s on 16 vCPUs (AMD EPYC)."]}}